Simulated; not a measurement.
{"formula": "GaAl2N3", "space_group": "Cm", "property": "point defect", "of": {"defect": "Al vacancy", "site": ["Al", "2a", 0.3866, 0, 0.2773]}, "method": {"name": "HSE06 supercell at one k-point, with the atoms held where r²SCAN left them after a search in PBEsol, and corrected for its size", "program": "VASP 6.6.1, with our DFT code for the band gap and the permittivities, and pydefect 0.10.1 for the correction", "known_error": "This sort of defect wasn't checked systematically, but donors' levels deeper than 0.1 eV were 0.3 eV from measured ones on average, and anion vacancies' 0.5 eV; it binds localised holes less deeply than our study in r²SCAN, by up to 2 eV in the widest gaps."}, "notes": ["At a charge of −1 or above, the vacancy's holes can bond the anions around it in many ways. So further starting structures brought those anions together, or moved one towards the empty site. The most promising new structures, if any, were also relaxed in r²SCAN, and count where it finds them clearly lower. A still lower one isn't ruled out.", "The remaining notes are on the crystal's structure and ground state.", "The gap in r²SCAN is typically 20 to 30% too narrow, by our tests."], "caution": "Some of these results are doubtful; see the notes after them.", "values": {"host_band_gap_eV": 4.68, "stable_charges": null, "transition_levels": [{"charges": "+2/+1", "above_valence_band_eV": null, "below_conduction_band_eV": null}, {"charges": "+1/-2", "above_valence_band_eV": null, "below_conduction_band_eV": null}, {"charges": "-2/-3", "above_valence_band_eV": 2.57, "below_conduction_band_eV": 2.12}]}, "structure": {"cell": {"a": 11.475, "b": 3.131, "c": 7.414, "beta": 104.81}, "sites": [["Ga", "2a", 0, 0, 0], ["Ga", "2a", 0.3325, 0, 0.6641], ["Al", "2a", 0.0556, 0, 0.6086], ["Al", "2a", 0.3866, 0, 0.2773], ["Al", "2a", 0.6655, 0, 0.3325], ["Al", "2a", 0.7208, 0, 0.945], ["N", "2a", 0.1281, 0, 0.8691], ["N", "2a", 0.1785, 0, 0.4785], ["N", "2a", 0.4621, 0, 0.5367], ["N", "2a", 0.5144, 0, 0.1574], ["N", "2a", 0.7913, 0, 0.2067], ["N", "2a", 0.8451, 0, 0.8202]], "relaxed_in": "r²SCAN", "starting_structure": "a calculated one from the Materials Project"}, "ground_state": {"method": "r²SCAN", "program": "our DFT code", "energy_above_hull_meV_per_atom": 6, "magnetic_order": "none"}, "notes_on_the_results": {"notes": ["Charges from +3 to −3 were calculated, in a supercell of 96 atoms whose images lie 9.7 Å apart. There, at one mean-value k-point, away from Γ, VASP relaxed 50 defect structures with PBEsol, and then, with r²SCAN, the best at each charge that the defect held. A relaxation stops, often at its first step in the second functional, once it is predicted to gain under 4 meV more in the first or 8 meV in the second, and that gain is counted. One that runs out of steps may have up to 50 meV left. The size correction (after Kumagai and Oba) uses a static permittivity of 8.3 to 9.5 by axis. Of three sites it is on the one that is lowest at a charge of −3, by 0.26 and 0.43 eV in PBEsol. Its other charges were started only there, and on another site its levels may differ. Of the four sites that Al has, only three were calculated.", "VASP then ran HSE06 on five of the defect's structures and on the perfect cell, with the atoms held. Those are the states that were stable in r²SCAN or might become so, and the hybrid hasn't tested any other charge. The valence-band top is the perfect cell's highest level, moved by r²SCAN's step from its k-point to the true top, and the gap of 4.7 eV is HSE06's by our DFT code.", "As the Fermi level rises through the gap, the defect's charge seems to go from +2 to +1, then −2, then −3. (+2/+1) isn't settled, and came out 1.17 eV above the valence-band top and 3.51 eV below the conduction-band bottom. (+1/−2) isn't settled: at a charge of 0, a further hole may well be held like the one before it, but this method can't show by how much. The charge of +1 may not be stable at all, since the state at a charge of −1 may lie lower. (−2/−3) lies 2.57 eV above the valence-band top and 2.12 eV below the conduction-band bottom.", "Counting from the valence-band top, the study from r²SCAN's energies, in the same gap, has (+2/+1) at 1.18 eV; (+1/−2) unsettled at 1.33 eV; (−2/−3) at 2.92 eV. That study's energy at a charge of −2 isn't plain r²SCAN's, whose self-interaction tends to spread a carrier. The trapped hole's energy is taken from its orbital, as calculated in the same structure without that carrier. Not all of that study's levels are settled.", "At a charge of −3, its 4 nearest N (at first 1.90 Å away) move by 0.2 to 0.6 Å outwards. At a charge of −2, with one unpaired electron and 74% of the atoms' spin on one N, its 4 nearest N (at first 1.90 Å away) move by 0.2 to 0.5 Å outwards. At a charge of +1, one N atom nearby moves 2.1 Å, into the empty site, and then has 3 N at 1.55 to 1.59 Å. At a charge of +2, with one unpaired electron and 56% of the atoms' spin on one N, one N atom nearby moves 2.3 Å, into the empty site, and then has 3 N at 1.48 Å.", "With self-interaction taken out, the study in r²SCAN traps a hole 2.92 eV from the valence-band top, at a charge of −2. Methods can differ by half an eV or more on such a carrier, even on one structure.", "These further numbers aren't settled. By HSE06's own states, at +2, +1, −2 and −3, (+1/−2) lies 1.47 eV above the valence-band top.", "At a charge of +1 and +2 it has in effect become N on Al's site beside a vacancy of N. No barrier to that change was calculated, so a plain vacancy may persist, with other levels. Only the nearest neighbours are listed, so longer bonds may be left out.", "The study in r²SCAN has these doubts, which the hybrid hasn't tested. With the Fermi level at the valence-band top, Ga on Al's site and a distant vacancy of Ga together cost 1.7 eV less, so there this vacancy may turn into such a pair. With the Fermi level at the valence-band top, N on Al's site and a distant vacancy of N together cost 1.6 eV less, so there this vacancy may turn into such a pair.", "HSE06 often makes so wide a gap too narrow, by a few tenths of an eV or, in the widest, by over 2 eV, so levels may lie further from one edge or both than is given, and one just inside the true gap may be missed."]}, "run_times": {"this_property": ["Our DFT code, r²SCAN single point (12 atoms, 81 k-points): 15 s on 4 vCPUs (AMD EPYC 7R13).", "Our DFT code, HSE06 single point (12 atoms, 48 k-points): 28 s on 16 vCPUs (AMD EPYC).", "Our DFT code, r²SCAN single point with band energies (12 atoms, 162 k-points, bands at 4 k-points): 13 s on 4 vCPUs (AMD EPYC).", "Our DFT code, r²SCAN DFPT Γ-point phonons, permittivity and Born charges with their ground state (12 atoms, 81 k-points, further k-points of its own for the field's response): 54 s on 4 vCPUs (Intel Xeon 6975P-C).", "pydefect, finite-size charge corrections, 65 runs: 2 to 6 s each on 4 vCPUs, summing to 3.1 min.", "Its runs, timed or not, include those on the perfect crystal, and the semilocal search for the defect's structures."]}}